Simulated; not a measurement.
{"formula": "VO(PO4)", "space_group": "P4/n", "property": "Seebeck coefficient against doping and temperature", "of": {"carriers": "holes"}, "method": {"name": "Boltzmann equation at a constant relaxation time, on HSE06's bands with spin–orbit coupling, as our own script fitted them to its levels and r²SCAN's", "program": "The DFT code and BoltzTraP2 26.3.1"}, "notes": ["BoltzTraP2 interpolated the bands from 118 k-points that symmetry leaves distinct, and misses further points near the edges by about 1 meV.", "Each mass is that of one parabolic band with as many holes and the same conductivity or Seebeck coefficient.", "The values without an axis are for grains of all orientations side by side.", "While one sign of carrier conducts, the coefficient depends on how the relaxation time changes with energy, and not on its length. The second set of values has scattering in proportion to the density of states, which in doped crystals missed measurements by more, nearly always falling short, and sometimes had the wrong sign.", "Doping only moves the Fermi level in the static crystal's bands, which is crude at 10²¹ per cm³. Phonon drag and polarons are left out, and whether the crystal can be so doped or so heated isn't calculated.", "The remaining notes are on the crystal's structure and ground state.", "The gap in r²SCAN+rVV10 is typically 20 to 30% too narrow, by our tests."], "caution": "Some of these results are doubtful; see the notes after them.", "values": {"net_doping_per_cm3": [1e+18, 1e+19, 1e+20, 1e+21], "seebeck_coefficient_microvolt_per_K": {"300 K": [607, 410, 218, 73], "600 K": [703, 505, 310, 140], "900 K": [764, 565, 369, 186]}, "seebeck_coefficient_with_scattering_by_density_of_states_microvolt_per_K": {"300 K": [554, 357, 171, 28], "600 K": [640, 442, 247, 77], "900 K": [694, 496, 300, 121]}, "seebeck_coefficient_by_axis_microvolt_per_K": {"a": {"300 K": [610, 412, 221, 77], "600 K": [709, 511, 316, 145], "900 K": [768, 570, 373, 189]}, "c": {"300 K": [592, 394, 202, 39], "600 K": [662, 464, 267, 82], "900 K": [719, 521, 325, 149]}}, "conductivity_over_relaxation_time_1e18_per_ohm_m_s": {"300 K": [0.013, 0.13, 1.3, 12], "600 K": [0.012, 0.12, 1.2, 11], "900 K": [0.011, 0.11, 1.1, 9.9]}, "conductivity_over_relaxation_time_by_axis_1e18_per_ohm_m_s": {"a": {"300 K": [0.016, 0.16, 1.6, 16], "600 K": [0.016, 0.16, 1.6, 15], "900 K": [0.015, 0.14, 1.4, 14]}, "c": {"300 K": [0.0058, 0.058, 0.56, 3.8], "600 K": [0.0044, 0.044, 0.42, 2.9], "900 K": [0.0032, 0.032, 0.31, 2.4]}}, "fermi_level_below_the_valence_band_top_eV": {"300 K": [-0.12, -0.06, 0.01, 0.14], "600 K": [-0.29, -0.17, -0.05, 0.12], "900 K": [-0.49, -0.31, -0.13, 0.08]}, "conductivity_mass_in_electron_masses": {"300 K": [2.2, 2.2, 2.2, 2.4], "600 K": [2.4, 2.4, 2.4, 2.6], "900 K": [2.6, 2.6, 2.6, 2.8]}, "seebeck_mass_in_electron_masses": {"300 K": [2.4, 2.4, 2.4, 2.5], "600 K": [2.5, 2.5, 2.6, 2.8], "900 K": [2.7, 2.7, 2.7, 2.8]}, "highest_power_factor_over_relaxation_time_1e10_W_per_m_K2_s": {"300 K": 7.2, "600 K": 21, "900 K": 34}, "doping_at_that_power_factor_per_cm3": {"300 K": 3e+20, "600 K": 1e+21, "900 K": 1e+21}, "seebeck_coefficient_at_that_power_factor_microvolt_per_K": {"300 K": 137, "600 K": 140, "900 K": 186}, "gap_of_these_bands_eV": 3.1}, "structure": {"origin_choice": 2, "cell": {"a": 6.16, "c": 4.156}, "sites": [["V", "2c", 0.25, 0.25, 0.1235], ["P", "2a", 0.25, 0.75, 0], ["O", "2c", 0.25, 0.25, 0.7458], ["O", "8g", 0.0486, 0.7272, 0.7845]], "relaxed_in": "r²SCAN+rVV10", "starting_structure": "a calculated one from the Materials Project"}, "ground_state": {"method": "r²SCAN+rVV10", "program": "dft", "energy_above_hull_meV_per_atom": 21, "magnetic_order": "none"}, "notes_on_the_results": {"notes": ["The bands are r²SCAN's, corrected by a fit to HSE06's own levels at 39 k-points. Near the edges the fit misses a point that is left out of it by about 1 meV, on average.", "The bands have a gap of 3.10 eV, against a gap of 1.84 eV in r²SCAN with spin–orbit coupling.", "Within 0.3 eV of their top, the valence bands have maxima at Γ (one valley).", "The highest power factor is sought among the dopings of 10¹⁷ to 10²¹ per cm³ that give the coefficient the carriers' own sign, and leave the Fermi level within 0.5 eV of the gap. At 600 and 900 K it is still rising at one of those limits.", "The remaining notes are on the crystal's structure and ground state.", "The crystal lies 21 meV per atom above another structure of this formula, one from the Materials Project in space group P4/n too but with its atoms arranged differently."], "on_the_method": {"known_error": "In our only tests with gaps over 1 eV in r²SCAN, on three oxides and TiCoSb, whose gaps reach 2.2 eV, it fell short of all 14 measured coefficients, typically by a third."}}, "run_times": {"this_property": ["r²SCAN single point, 2 runs (14 atoms): 7 s (54 k-points) and 11 s (216 k-points) on 4 vCPUs (AMD EPYC).", "r²SCAN single point with band energies, 2 runs (14 atoms, 54 k-points): 6 s (bands at 6 k-points) and 12 s (bands at 67 k-points) on 4 vCPUs (AMD EPYC).", "r²SCAN+SOC single point with band energies, 3 runs (14 atoms, 54 k-points): from 8 s (bands at 39 k-points) to 23 s (bands at 119 k-points) on 16 vCPUs (AMD EPYC), summing to 39 s.", "Gaussian-process model of a hybrid's correction to the bands, 3 runs: 1 to 2 s each on 4 vCPUs (AMD EPYC), summing to 5 s.", "HSE06+SOC single point with band energies, 2 runs (14 atoms, 36 k-points, light settings): 71 s (bands at 18 k-points) and 85 s (bands at 12 k-points) on 16 vCPUs (AMD EPYC).", "BoltzTraP2, band interpolation and Boltzmann transport (14 atoms, 11 bands, 118 irreducible k-points): 6 s on 4 vCPUs (AMD EPYC).", "BoltzTraP2, band interpolation and search for valleys (14 atoms, 11 bands, 118 irreducible k-points): 3 s on 4 vCPUs (AMD EPYC).", "Together these used 55 vCPU-minutes."]}}